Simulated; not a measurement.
{"formula": "Sc3CoGa5", "space_group": "Amm2", "property": "orbital make-up of the electronic states", "method": {"name": "r²SCAN, with Löwdin's projections of the states", "program": "our DFT code", "known_error": "In our tests on 61 crystals, our DFT code and VASP agreed within 0.05 eV on a centre and 1 point on a share nine times in ten, but another choice of orbitals often changes a share by 10 to 60% of itself, and typically moves a centre by 0.1 eV, or by 0.3 for an early metal's d and 0.7 for a metal's p."}, "notes": ["Our DFT code projects the states on free atoms' orbitals, made orthogonal by Löwdin's method, and our own script averages over energy, so counts and shares are approximate.", "A shell's centre is the mean energy of the middle 80% of its filled states, over all its element's atoms, and its marks are the means around their 10% and 90% points. Its count includes its share of the bonds, so a formally empty shell has one too.", "Energies are from the Fermi level, and states are counted down to −12 eV, or −17 for Sc 3d, Ga 4s and Ga 4p. A shell may have gaps between its marks, so its centre is a mean and needn't be a level. Weight in a distant band can pull a mark far out, and the centre too.", "Densities of states are of both spins, and are converged to about 5%, except beside narrow peaks and in dips. Those at the Fermi level are averaged over about 0.1 eV, so beside a steep edge they take in its tail.", "The rest of the states lies in shells that aren't named, such as most elements' outer s, or in no orbital, as between the atoms. Most metals' empty p shells aren't projected on, so their neighbours' counts and shares take in part of that weight.", "The d shell of Sc is wide enough to take in part of the neighbours' states, so its weight in the filled states and at the Fermi level can be too high.", "These calculations were built for searches that have targets. A number that is said to meet or count for no target, or not to be judged, is one that we don't rely on.", "The remaining notes are on the crystal's structure and ground state.", "r²SCAN puts the magnetic metals Cr, Fe and Co too low in energy beside many of their compounds, so one that has been made can seem unstable, most of all where that element is among its competing phases."], "caution": "The crystal's structure or ground state is in some doubt; see the notes after the results.", "values": {"filled_shells": {"Sc 3d": {"electrons_per_atom": 1.9, "centre_eV": -1.87, "lower_mark_eV": -5.9, "upper_mark_eV": -0.4}, "Co 3d": {"electrons_per_atom": 7.9, "centre_eV": -1.77, "lower_mark_eV": -3.3, "upper_mark_eV": -0.7}, "Ga 4s": {"electrons_per_atom": 1.1, "centre_eV": -6.93, "lower_mark_eV": -9.8, "upper_mark_eV": -3.2}, "Ga 4p": {"electrons_per_atom": 2.4, "centre_eV": -3.15, "lower_mark_eV": -7.7, "upper_mark_eV": -0.9}}, "states_at_the_fermi_level_per_eV_per_atom": 0.22, "mean_states_per_eV_per_atom_in_ranges_from_the_fermi_level": {"−1.5 to 0 eV": 0.68, "−0.3 to 0 eV": 0.36, "0 to 0.3 eV": 0.3, "0 to 1.5 eV": 0.59}, "shares_at_the_fermi_level_percent": {"Sc 3d": 50, "Ga 4p": 24, "Co 3d": 19, "Ga 4s": 3, "the rest": 4}, "states_at_the_fermi_level_per_eV_per_atom_of_its_element": {"Sc 3d": 0.33, "Co 3d": 0.38, "Ga 4s": 0.011, "Ga 4p": 0.096}}, "structure": {"cell": {"a": 4.085, "b": 11.761, "c": 6.337}, "sites": [["Sc", "2a", 0, 0, 0], ["Sc", "4d", 0, 0.2156, 0.3367], ["Co", "2b", 0.5, 0, 0.3137], ["Ga", "2a", 0, 0, 0.5171], ["Ga", "4e", 0.5, 0.1293, 0.6468], ["Ga", "4e", 0.5, 0.1557, 0.0544]], "relaxed_in": "r²SCAN", "starting_structure": "a calculated one from the Materials Project"}, "ground_state": {"method": "r²SCAN", "program": "our DFT code", "energy_above_hull_meV_per_atom": 49, "magnetic_order": "antiferromagnetic"}, "repeats": [{"of": "the analysis of the shells", "report": ["Our own script projected VASP's r²SCAN states of our DFT code's structure on free atoms' orbitals, made orthogonal by Löwdin's method, so counts and shares are approximate.", "Against our DFT code on the same structure, VASP finds moments that differ by up to 1.97 μB.", "This run departs from the one that found the crystal's state: a moment differs by 1.98 μB. So one of the two isn't converged, or they are in different states. Both runs are VASP's, so its figures, which follow, aren't judged. Filled states per atom, of the shells that this analysis covers, with their centre, and in brackets their mean energies around the 10% and the 90% mark: Sc 3d, 1.9 electrons at −1.87 eV (−5.81 to −0.37); Co 3d, 7.9 electrons at −1.79 eV (−3.27 to −0.67); Ga 4s, 1.1 electrons at −6.91 eV (−9.76 to −3.13); Ga 4p, 2.4 electrons at −3.15 eV (−7.64 to −0.86). Energies are from the Fermi level, and states are counted down to −12 eV, or −17 for Sc 3d, Ga 4s and Ga 4p. A shell may have gaps between its marks, and a little weight in a distant band can pull either one far out. The d shell of Sc is wide enough to take in part of its neighbours' states, so its count can be too high."]}, {"of": "the analysis of the Fermi level", "report": ["Our own script projected VASP's r²SCAN states of our DFT code's structure on free atoms' orbitals, made orthogonal by Löwdin's method, so counts and shares are approximate.", "Against our DFT code on the same structure, VASP finds moments that differ by up to 1.97 μB.", "This run departs from the one that found the crystal's state: a moment differs by 1.98 μB. So one of the two isn't converged, or they are in different states. Both runs are VASP's, so its figures, which follow, aren't judged. States at the Fermi level, per eV and per atom of each element: Sc 3d 0.340, Co 3d 0.378, Ga 4s 0.011 and Ga 4p 0.098. So the states there are 50% Sc 3d, 19% Co 3d, 3% Ga 4s, 24% Ga 4p and 4% in other orbitals. The d shell of Sc is wide enough to take in part of its neighbours' states, so its share can be too high. All the states, of both spins, per eV and atom: 0.225 at the Fermi level. Below it they average 0.359 over 0.3 eV and 0.676 over 1.5 eV, and above it 0.290 and 0.590. Within 1.5 eV of the Fermi level, and averaged over about 0.1 eV, that density is highest (1.02) at +1.30 eV. It is lowest (0.22) at +0.05 eV."]}], "notes_on_the_results": {"notes": ["Within 1.5 eV of the Fermi level the density of states, per eV and atom and averaged over about 0.1 eV, is highest (1.03) at +1.30 eV. Within 1.5 eV of the Fermi level it is lowest (0.22) at +0.05 eV.", "The remaining notes are on the crystal's structure and ground state.", "The crystal lies 49 meV per atom above another structure of this formula, one built by analogy with a form of Lu₃CoGa₅, in space group P-62m.", "Only some starts reach its moments, and DFT often gives such a metal moments that the real one lacks, so this one's may not be real."]}, "run_times": {"this_property": ["Our DFT code, r²SCAN single point with density of states (18 atoms, 245 k-points, 1,152-point k-mesh for the density of states, spin-polarised): 3.6 min on 16 vCPUs (Intel Xeon)."]}}